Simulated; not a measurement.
{"material": "amorphous Be₂Ta₂O₇ on GaN", "family": "amorphous insulators on GaN and silicon carbide", "design": {"channel": "GaN", "host": "Ta", "guest": "Be", "share": 0.5, "nitrogen": 0}, "what": "one cell of amorphous Be₂Ta₂O₇", "formula": "Be20Ta20O70", "method": "Quenched from the melt with the learned potential PET-MAD, which also gave the vibrations, and relaxed with its cell in r²SCAN (our DFT code). The gap with vibrations is from one snapshot, so its difference from the gap at rest is noisy. A gap is at Γ. It passes over one filled level for every 20 anions, and up to as many empty ones that are spread over fewer than ten atoms. The optical permittivity is from r²SCAN in VASP.", "check_against_measurements": {"summary": "Barriers for holes were compared with 18 photoemission values from three groups, mostly of simple oxides on GaN. A change of insulator within one group's values was 0.63 eV off, against 1.03 eV for predicting no change, but among the metal oxides alone it was hardly better than predicting no change. Barriers for electrons failed the same check (1.6 eV off, no better than no change), and oxynitrides, the interface's own dipole and the other properties are unchecked.", "properties": {"barrier for holes": {"bar": "missed, with an error in a change of 0.63 eV, where 0.5 was allowed and predicting no change gives 1.03", "least_change_taken_as_resolved": "0.65 eV"}}, "failed": {"barrier for electrons": "an error in a change of 1.63 eV, against a bar of 0.50 and 1.60 for predicting no change"}}, "known_limit": "Against 12 measured cases on GaN and SiC, ten of this method's conduction edges were within about 0.8 eV, as often high as low. MgO's was about 3 eV too low, and that of an oxide of Al and Ti 1.5 eV too high. So a change in the barrier for electrons between insulators was no better than predicting none.", "caveats": ["By our own rule, a cell is partly crystallised if its cations' strongest Bragg peak is over half a perfect crystal's. Glassy ones have 0.15 to 0.4 of it, and some lie between.", "The hybrid's gaps of these glasses can miss those of real films by about 2 eV either way. Silica's is 9.9 eV against a measured 8.9 (Afanas'ev and Stesmans, 2000), and MgO's barriers on GaN are 2.3 eV for holes and 0.1 for electrons, against a measured 1.2 and 2.8 (Supardan and colleagues, 2019)."], "quench_ps": 14.4, "partly_crystallised": false, "density_g_cm3": 5.507, "optical_permittivity_zz": 3.265, "gap_ev": {"r2scan": 4.098, "hse06": 5.201, "dielectric_dependent_pbe0": 6.502, "dielectric_dependent_pbe0_with_vibrations": 6.404}, "cations": {"Be": {"anions_around": 3.65, "median_bond_angstrom": 1.608}, "Ta": {"anions_around": 5.25, "median_bond_angstrom": 1.941}}, "largest_force_left_ev_angstrom": 0.047, "structure_from_learned_potential": {"lattice_angstrom": [[11.395, 0.0, 0.0], [0.0, 11.395, 0.0], [0.0, 0.0, 11.395]], "sites_fractional": [["O", 0.9392, 0.1726, 0.1951], ["Be", 0.9233, 0.4856, 0.3862], ["O", 0.9773, 0.8216, 0.463], ["O", 0.3118, 0.4323, 0.1059], ["Be", 0.1546, 0.1557, 0.6888], ["O", 0.7631, 0.0782, 0.0417], ["Be", 0.4381, 0.9436, 0.493], ["O", 0.5453, 0.9098, 0.3867], ["O", 0.9101, 0.5175, 0.7886], ["Ta", 0.637, 0.4293, 0.3351], ["O", 0.9825, 0.8837, 0.6987], ["Ta", 0.2725, 0.233, 0.0714], ["O", 0.3616, 0.8243, 0.463], ["Ta", 0.2517, 0.4995, 0.9601], ["O", 0.6716, 0.3181, 0.7725], ["O", 0.1573, 0.945, 0.3966], ["O", 0.4854, 0.9418, 0.6285], ["Ta", 0.6355, 0.9804, 0.0221], ["Be", 0.1073, 0.0666, 0.9246], ["O", 0.5401, 0.5037, 0.4462], ["O", 0.9732, 0.6156, 0.3377], ["Be", 0.4384, 0.8132, 0.3389], ["Be", 0.3027, 0.1434, 0.3449], ["O", 0.3781, 0.606, 0.557], ["Ta", 0.5184, 0.2296, 0.1793], ["O", 0.4467, 0.2745, 0.7727], ["O", 0.2304, 0.4661, 0.7927], ["O", 0.0877, 0.1034, 0.7909], ["Be", 0.1521, 0.3355, 0.8124], ["Ta", 0.6988, 0.164, 0.7467], ["O", 0.143, 0.2703, 0.1609], ["O", 0.6639, 0.2753, 0.3908], ["Ta", 0.6118, 0.7062, 0.1554], ["O", 0.9331, 0.4766, 0.5253], ["O", 0.087, 0.5211, 0.991], ["Ta", 0.3281, 0.9282, 0.9644], ["O", 0.1681, 0.1708, 0.3794], ["Ta", 0.8634, 0.8737, 0.5792], ["O", 0.8394, 0.3344, 0.9994], ["Ta", 0.7737, 0.1489, 0.442], ["O", 0.5998, 0.0505, 0.826], ["Be", 0.8955, 0.1249, 0.0707], ["Ta", 0.3503, 0.3735, 0.693], ["O", 0.8524, 0.1499, 0.7834], ["O", 0.0185, 0.3197, 0.8522], ["O", 0.6659, 0.8661, 0.9144], ["O", 0.9801, 0.8617, 0.2507], ["Ta", 0.7039, 0.4338, 0.0453], ["Ta", 0.1506, 0.5736, 0.3343], ["O", 0.4773, 0.3749, 0.2639], ["O", 0.1785, 0.0532, 0.6022], ["O", 0.4648, 0.0028, 0.0206], ["O", 0.779, 0.7108, 0.2002], ["Be", 0.3889, 0.4909, 0.462], ["O", 0.0426, 0.4167, 0.3251], ["O", 0.1915, 0.668, 0.2123], ["O", 0.2307, 0.3175, 0.9344], ["O", 0.2031, 0.2766, 0.6979], ["O", 0.5413, 0.7069, 0.7598], ["O", 0.1834, 0.6597, 0.46], ["O", 0.9175, 0.2309, 0.4188], ["O", 0.5867, 0.4274, 0.9405], ["O", 0.4458, 0.2405, 0.0356], ["Be", 0.2854, 0.9096, 0.3751], ["O", 0.5647, 0.0807, 0.209], ["O", 0.7195, 0.8903, 0.6713], ["Be", 0.619, 0.9777, 0.2841], ["Ta", 0.1408, 0.9205, 0.7019], ["Be", 0.2661, 0.7795, 0.1833], ["O", 0.3498, 0.1918, 0.2291], ["O", 0.735, 0.0393, 0.3354], ["O", 0.8202, 0.5492, 0.0034], ["O", 0.3438, 0.0439, 0.4285], ["O", 0.8554, 0.7004, 0.6209], ["O", 0.6858, 0.5179, 0.6241], ["Be", 0.2898, 0.7259, 0.5349], ["Ta", 0.0382, 0.247, 0.2987], ["Be", 0.1998, 0.0535, 0.4651], ["Ta", 0.8447, 0.5447, 0.6389], ["O", 0.7891, 0.4782, 0.3521], ["O", 0.9904, 0.1102, 0.9755], ["O", 0.2734, 0.813, 0.0541], ["O", 0.5394, 0.6968, 0.0134], ["O", 0.3359, 0.8618, 0.2586], ["O", 0.2226, 0.8002, 0.6415], ["O", 0.6365, 0.5304, 0.1763], ["O", 0.4817, 0.4816, 0.7341], ["O", 0.3503, 0.6182, 0.9248], ["Be", 0.3614, 0.4387, 0.2339], ["Be", 0.6302, 0.8213, 0.447], ["Be", 0.9724, 0.1717, 0.8496], ["Ta", 0.5737, 0.8857, 0.7503], ["O", 0.7649, 0.8173, 0.4271], ["O", 0.2327, 0.0836, 0.0033], ["O", 0.1881, 0.9256, 0.8606], ["O", 0.3009, 0.4899, 0.3432], ["O", 0.6819, 0.1472, 0.5846], ["O", 0.6377, 0.8827, 0.1618], ["Be", 0.5511, 0.3771, 0.8093], ["Be", 0.047, 0.8892, 0.368], ["O", 0.5899, 0.7326, 0.5353], ["O", 0.8681, 0.0286, 0.5302], ["Be", 0.4635, 0.7005, 0.8934], ["Ta", 0.8824, 0.7542, 0.3177], ["Ta", 0.5361, 0.6064, 0.6178], ["Ta", 0.9438, 0.4495, 0.9335], ["O", 0.4227, 0.8457, 0.8579], ["O", 0.5086, 0.7087, 0.2771], ["O", 0.3696, 0.3734, 0.5342], ["O", 0.6674, 0.3124, 0.1621]]}, "structure_after_r2scan": {"lattice_angstrom": [[11.062, 0.03, 0.01], [0.03, 11.667, -0.093], [0.01, -0.093, 11.493]], "sites_fractional": [["O", 0.9407, 0.1774, 0.194], ["Be", 0.9269, 0.4813, 0.3892], ["O", 0.9774, 0.8281, 0.459], ["O", 0.3187, 0.434, 0.1071], ["Be", 0.1547, 0.1517, 0.6876], ["O", 0.7595, 0.0793, 0.0515], ["Be", 0.4295, 0.9417, 0.4935], ["O", 0.541, 0.9062, 0.3885], ["O", 0.9209, 0.5226, 0.7882], ["Ta", 0.6356, 0.4225, 0.3322], ["O", 0.9752, 0.8891, 0.6998], ["Ta", 0.2825, 0.228, 0.0728], ["O", 0.3502, 0.8263, 0.4585], ["Ta", 0.2623, 0.4933, 0.9597], ["O", 0.6987, 0.3474, 0.7661], ["O", 0.148, 0.9581, 0.3851], ["O", 0.4721, 0.9412, 0.6268], ["Ta", 0.6357, 0.9744, 0.0438], ["Be", 0.1047, 0.0665, 0.9206], ["O", 0.5414, 0.499, 0.4428], ["O", 0.9699, 0.6116, 0.3433], ["Be", 0.4315, 0.8132, 0.3374], ["Be", 0.3056, 0.14, 0.3458], ["O", 0.3744, 0.6091, 0.5576], ["Ta", 0.5312, 0.2211, 0.1924], ["O", 0.4881, 0.2685, 0.7519], ["O", 0.244, 0.4513, 0.7937], ["O", 0.083, 0.1041, 0.7877], ["Be", 0.1648, 0.3268, 0.8164], ["Ta", 0.6825, 0.1902, 0.7419], ["O", 0.152, 0.2712, 0.1643], ["O", 0.6525, 0.2609, 0.3715], ["Ta", 0.6089, 0.6975, 0.1592], ["O", 0.9371, 0.4759, 0.5265], ["O", 0.0934, 0.5144, 0.9892], ["Ta", 0.3202, 0.927, 0.9698], ["O", 0.1709, 0.1758, 0.3824], ["Ta", 0.8569, 0.8727, 0.5782], ["O", 0.8389, 0.3355, 0.9938], ["Ta", 0.774, 0.1462, 0.4417], ["O", 0.5892, 0.0602, 0.8015], ["Be", 0.8935, 0.1284, 0.0716], ["Ta", 0.3662, 0.3609, 0.6914], ["O", 0.8363, 0.1568, 0.7855], ["O", 0.0242, 0.3174, 0.8503], ["O", 0.6575, 0.8842, 0.9146], ["O", 0.978, 0.8515, 0.246], ["Ta", 0.7025, 0.4324, 0.0438], ["Ta", 0.1518, 0.5763, 0.3355], ["O", 0.4738, 0.3658, 0.2651], ["O", 0.1721, 0.0513, 0.599], ["O", 0.4632, 0.9984, 0.0246], ["O", 0.7779, 0.6975, 0.2061], ["Be", 0.3905, 0.4948, 0.4647], ["O", 0.0455, 0.416, 0.3255], ["O", 0.1929, 0.6686, 0.2158], ["O", 0.2453, 0.3122, 0.9375], ["O", 0.2207, 0.2617, 0.7052], ["O", 0.5377, 0.7111, 0.7639], ["O", 0.1785, 0.6619, 0.4614], ["O", 0.9189, 0.2277, 0.42], ["O", 0.5819, 0.4279, 0.9386], ["O", 0.4611, 0.2337, 0.0466], ["Be", 0.2774, 0.9134, 0.3698], ["O", 0.569, 0.0689, 0.2114], ["O", 0.7102, 0.881, 0.6679], ["Be", 0.6202, 0.9706, 0.2921], ["Ta", 0.1366, 0.9257, 0.7036], ["Be", 0.261, 0.7798, 0.1819], ["O", 0.356, 0.1814, 0.2306], ["O", 0.738, 0.0332, 0.3391], ["O", 0.8192, 0.5451, 0.0036], ["O", 0.3425, 0.0425, 0.4289], ["O", 0.8692, 0.7016, 0.6149], ["O", 0.688, 0.5334, 0.6245], ["Be", 0.2844, 0.7291, 0.534], ["Ta", 0.0415, 0.2506, 0.298], ["Be", 0.1946, 0.0573, 0.4632], ["Ta", 0.8527, 0.5507, 0.6399], ["O", 0.793, 0.4625, 0.3516], ["O", 0.986, 0.113, 0.9727], ["O", 0.2637, 0.8112, 0.0534], ["O", 0.5436, 0.7008, 0.0137], ["O", 0.3311, 0.8648, 0.2549], ["O", 0.2184, 0.8056, 0.6428], ["O", 0.629, 0.5253, 0.1783], ["O", 0.4832, 0.4819, 0.7333], ["O", 0.3525, 0.6172, 0.9251], ["Be", 0.3627, 0.4379, 0.2348], ["Be", 0.6227, 0.8171, 0.4484], ["Be", 0.9635, 0.1724, 0.8486], ["Ta", 0.5644, 0.9034, 0.7534], ["O", 0.7597, 0.8135, 0.428], ["O", 0.2329, 0.0853, 0.0039], ["O", 0.1777, 0.9319, 0.8649], ["O", 0.3047, 0.4929, 0.3449], ["O", 0.6794, 0.1699, 0.5809], ["O", 0.6434, 0.8711, 0.1715], ["Be", 0.5728, 0.3967, 0.8026], ["Be", 0.0395, 0.894, 0.3609], ["O", 0.5802, 0.7309, 0.5325], ["O", 0.858, 0.0263, 0.5344], ["Be", 0.4645, 0.7037, 0.8941], ["Ta", 0.8823, 0.7498, 0.3214], ["Ta", 0.533, 0.6164, 0.6265], ["Ta", 0.9473, 0.4476, 0.9274], ["O", 0.4157, 0.8501, 0.8582], ["O", 0.5007, 0.7076, 0.2778], ["O", 0.3682, 0.3785, 0.5358], ["O", 0.6733, 0.3131, 0.1587]]}, "run_times": ["r²SCAN and HSE06 on the channel's crystal in our DFT code (4 atoms): 11 s on 16 vCPUs (Intel Xeon).", "melt, quench and vibrations of the glass with PET-MAD, 6 runs (110 atoms): 1,181 to 3,179 s each on 4 vCPUs (AMD EPYC, Intel Xeon).", "r²SCAN relaxation of the glass in our DFT code, 6 runs (110 atoms): 138 to 606 s each on 16 vCPUs (AMD EPYC, Intel Xeon).", "levels of the glass in our DFT code, once with HSE06 and twice with dielectric-dependent PBE0, 6 runs (110 atoms): 315 to 373 s each on 16 vCPUs (AMD EPYC, Intel Xeon).", "melt and quench of the insulator on the channel with PET-MAD, 10 runs (298 atoms): 707 to 2,955 s each on 16 vCPUs (AMD EPYC, Intel Xeon).", "r²SCAN relaxation of the stack in our DFT code, 10 runs (388 atoms): 319 to 701 s each on 16 vCPUs (AMD EPYC, Intel Xeon)."]}